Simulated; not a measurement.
{"formula": "C4H8CuN4O8", "space_group": "C2/c", "property": "magnetic ordering temperature, exchange couplings and magnons", "method": {"name": "r²SCAN+rVV10 fit to collinear orders' energies, with a classical Monte Carlo", "program": "The DFT code and UppASD 6.0.2", "known_error": "Our tests had too few crystals with such spins to give its error."}, "notes": ["These values belong to the calculated collinear order, which may well not be the real one, and another order would have others.", "The couplings are from the energies of collinear orders, with the relaxed crystal held. 14 runs were made, in cells of up to 100 atoms. The k-meshes have 12 to 24 points.", "This fit gave KCuF₃ five times its measured temperature, so with spins on Cu its temperatures may be far too high.", "The Curie–Weiss temperature is much rougher than an ordering temperature, and can have the wrong sign where couplings compete.", "A coupling's neighbours are the number of such pairs that an atom of its first site has, on average.", "With the same couplings, quantum spins S would have mean-field and Curie–Weiss temperatures (S + 1)/S times as large as these classical ones.", "The remaining notes are on the crystal's structure and ground state.", "Without a U, the gap in r²SCAN+rVV10 of a compound with moments on an open d shell can be several times too narrow.", "r²SCAN+rVV10 can choose the wrong magnetic order, or give one to a crystal that really has none."], "caution": "Some of these results are doubtful; see the notes after them.", "structure": {"cell": {"a": 11.714, "b": 11.385, "c": 7.411, "beta": 112.22}, "sites": [["Cu", "4c", 0.25, 0.25, 0], ["C", "4e", 0, 0.0297, 0.25], ["C", "4e", 0, 0.7945, 0.25], ["C", "8f", 0.1005, 0.0333, 0.8718], ["O", "8f", 0.1307, 0.2352, 0.5043], ["O", "8f", 0.1329, 0.4165, 0.415], ["O", "8f", 0.1394, 0.3641, 0.0621], ["O", "8f", 0.1977, 0.3734, 0.7218], ["N", "8f", 0.101, 0.1509, 0.8678], ["N", "8f", 0.1537, 0.3393, 0.5477], ["H", "4e", 0, 0.1246, 0.25], ["H", "4e", 0, 0.6998, 0.25], ["H", "8f", 0.1393, 0.4452, 0.0145], ["H", "8f", 0.1395, 0.3709, 0.1948], ["H", "8f", 0.1819, 0.0094, 0.4737]], "relaxed_in": "r²SCAN+rVV10", "starting_structure": "a measured one from the Crystallography Open Database"}, "values": {"neel_temperature_K": null, "mean_field_temperature_K": 21, "curie_weiss_temperature_K": -21, "model_keeps_the_order": true, "magnon_bandwidth_meV": 11, "fastest_magnon_speed_km_per_s": 9.3, "mean_spins_with_what_they_induce_μB": {"Cu": 1.0}, "chief_couplings": [{"pair": "Cu–Cu", "distance_Å": 5.62, "neighbours": 2, "spins": "opposed", "J_meV": -2.73}, {"pair": "Cu–Cu", "distance_Å": 7.41, "neighbours": 2, "spins": "parallel", "J_meV": 0.02}]}, "ground_state": {"method": "r²SCAN+rVV10", "program": "dft", "energy_above_hull_meV_per_atom": 460, "magnetic_order": "antiferromagnetic"}, "notes_on_the_results": {"notes": ["They are fitted to E = −Σ J e·e over pairs of unit vectors, so a positive J favours parallel spins. There are 6 couplings, out to 8.2 Å, which take in those of longer bonds. Of the couplings, 4 are too small to tell from none, and taken as none. The fit misses the energies by 0.00 meV per spin, where those energies span 5.5 meV per spin.", "All of one atom's couplings add up to: Cu +5.51 meV. In such a sum each counts as positive where it favours this order. In the model, parallel spins lie 5.5 meV per spin above this order, with the structure held.", "In the model this order is stable against every small turn, so no spiral, canting or other order lies lower.", "In a classical Monte Carlo (UppASD) it orders at 2.0 K, against 21 K in mean field. Its couplings of over a twentieth of the strongest join the spins only into chains. The Monte Carlo's figure then rests on what little holds the order together, and on the shape of the sample that was simulated, so it isn't given as a value. Whether and where the real crystal orders would also depend on quantum fluctuations and on the anisotropy, which is left out.", "The magnons are from linear spin-wave theory without anisotropy. The long waves' speed in the slowest direction couldn't be settled.", "The remaining notes are on the crystal's structure and ground state.", "Its volume ends 6% smaller than in the measured structure from which it began. The calculation leaves out thermal and zero-point expansion."]}, "run_times": {"this_property": ["r²SCAN+rVV10 single point, 14 runs (spin-polarised): from 9 s (50 atoms, 24 k-points) to 28 s (100 atoms, 12 k-points) on 16 vCPUs (AMD EPYC), summing to 5.0 min.", "UppASD, classical Heisenberg Monte Carlo temperature scan with the model's ground state and spin waves (2 spins and 4 couplings per cell, supercells of some thousands of spins): 27 s on 16 vCPUs (AMD EPYC).", "Together these used 88 vCPU-minutes."]}}